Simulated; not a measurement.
{"material": "Nb3Os", "space_group": "Pm-3n (223)", "method": "Plane-wave PAW DFT in our DFT code, on a perfect, fully ordered crystal, which may really be disordered, or stable only at another pressure or temperature. The main method, r²SCAN, relaxed it at 0 K within its space group, and searched its primitive cell for a lower electronic or magnetic state. Its Fermi surface is in r²SCAN, PBEsol, LAK (the meta-GGA of Lebeda, Aschebrock and Kümmel), HSE06 and r²SCAN with spin–orbit coupling, all from that structure and any moments, with no further search. Spin–orbit coupling is left out unless it's named. The interpolated bands were cut into sheets at a row of energies, for a thermal mean at 295 K, and Chambers's formula was summed over the electrons' semiclassical orbits on them, without magnetic breakdown. Except in any section on phonons, the scattering isn't calculated. Every state is assumed to have either the same mean free path λ or the same relaxation time, whose size then cancels from the weak-field Hall coefficient. In r²SCAN with spin–orbit coupling the sheets are the program's coarser ones, since the run with the usual ones failed. The Hall tensors for assumed scattering in r²SCAN with spin–orbit coupling, at 295 K, and any bands' parts of them, come instead from further runs, in which our own code summed the weak-field limit of Chambers's formula over the sheets' triangles, with no orbits. Those sheets were cut at the usual accuracy.", "definitions": "The Hall tensor R is that of E = (R B) × J, and is negative for electrons. Its mean is a third of its trace. The Hall density is 1/|eR|, from that mean, and counts the carriers only for a single round pocket. ρλ is the resistivity times an equal path, and its mean is that of the mean conductivity. The Hall mobility is the size of the mean R over the mean resistivity, so in an anisotropic metal it mixes directions. It's left out where the anisotropy is extreme, or puts it above the mobility for every choice of axes. The ballistic conductance is per area of the named plane. x lies along a, y in the plane of a and b, and z at right angles to both.", "tests": "Our tests, as shares of a Hall tensor's largest component (or of 0.5e-10 m³/C, if that is more), for assumed scattering: in the main method, finer meshes and sheets moved about 4,000 metals' tensors at 0 K by a median 0.3%, about one in 100 by over 10%, and the worst by 56%. Our own sum over the triangles stands in for the orbits where the usual sheets failed, where ρλ differs over tenfold between directions, or where the tensors at 0 and 295 K lie very far apart. In PBEsol, VASP with BoltzTraP2 repeated 131 cells of up to 8 atoms within a median 2.5% for equal paths and 5% for equal times, though a tenth were over about 20% off, and the worst 73%. The finer settings moved the mean transverse magnetoresistance at 100 T nm by a median 0.3% of itself and up to 20%, where it's over 0.001%. HSE06's k-mesh is twice as coarse as the others', and neither it nor the phonons' meshes were tested.", "lab_check": "Our Hall coefficients missed their lab check, which was fixed beforehand for equal paths. In 15 nonmagnetic compounds at room temperature, two of them silicides and none an aluminide, the main method's differed from the measured ones by a median 59%, with one sign wrong, and 5 of 14 elements' signs were wrong too. For equal times the compounds' differed by 57%, with no sign wrong. With the phonons' own scattering they differed by 39%, with no sign wrong, in the 14 that gave a value. Most of the measurements are of films or were read off figures, and three doubtful ones were left out. Other studies of three of our worst misses, which we looked for only afterwards, differ from those used by up to tenfold and lie nearer to ours, so these figures may overstate our errors up to twofold.", "series": ["Crystals in Pm-3n with 6 Nb and 2 X in the primitive cell: Hall coefficients"], "doubts": ["Some of these results are doubtful; see the notes after them."], "with_the_phonons'_scattering": "Its phonons weren't calculated, so its stability is unchecked too.", "Hall_coefficient_at_295_K_for_assumed_scattering_1e-10_m3_C": {"r²SCAN": {"equal_mean_free_paths": 0.479, "equal_relaxation_times": -0.022}, "PBEsol": {"equal_mean_free_paths": 0.601, "equal_relaxation_times": 0.069}, "LAK": {"equal_mean_free_paths": 0.353, "equal_relaxation_times": -0.058}, "HSE06": {"equal_mean_free_paths": 0.177, "equal_relaxation_times": -0.187}, "r²SCAN with spin–orbit coupling": {"equal_mean_free_paths": 0.632, "equal_relaxation_times": 0.451}}, "its_mean_for_equal_paths": {"sign": "All 5 methods with a value have it positive, though they share that assumption.", "range_across_methods_1e-10_m3_C": 0.455, "as_percent_of_their_mean_size": 100.0, "equal_times_give_the_opposite_sign_in": ["LAK", "HSE06"]}, "from_that_mean": {"r²SCAN": {"sign": "as of holes", "Hall_density_1e22_per_cm3": 13.0, "Hall_density_per_atom": 2.22, "Hall_mobility_for_each_nm_of_path_cm2_V_s": 0.443}, "PBEsol": {"sign": "as of holes", "Hall_density_1e22_per_cm3": 10.4, "Hall_density_per_atom": 1.77, "Hall_mobility_for_each_nm_of_path_cm2_V_s": 0.558}, "r²SCAN with spin–orbit coupling": {"sign": "as of holes", "Hall_density_1e22_per_cm3": 9.88, "Hall_density_per_atom": 1.68, "Hall_mobility_for_each_nm_of_path_cm2_V_s": 0.57}}, "by_band_in_r²SCAN_for_equal_paths": {"about": "The bands near the Fermi level, upwards in energy, but for those with next to no part. Two that a screw axis sticks together on a face of the zone count as one.", "bands": [{"percent_of_the_conductivity": 8.1, "part_of_the_mean_Hall_coefficient_1e-10_m3_C": 0.798}, {"percent_of_the_conductivity": 53.5, "part_of_the_mean_Hall_coefficient_1e-10_m3_C": 1.5}, {"percent_of_the_conductivity": 30.0, "part_of_the_mean_Hall_coefficient_1e-10_m3_C": -1.33}, {"percent_of_the_conductivity": 8.3, "part_of_the_mean_Hall_coefficient_1e-10_m3_C": -0.481}]}, "magnetoresistance": {"about": "The rise of the resistivity in a field, in % and to no finer than 0.001, for equal paths. It depends only on the field times the path. A mean is over fields and currents along x, y and z. These values have no lab check.", "transverse_mean": {"r²SCAN": {"100 T nm": 1.4, "1000 T nm": 49.0}, "PBEsol": {"100 T nm": 1.5, "1000 T nm": 51.0}, "LAK": {"100 T nm": 1.3, "1000 T nm": 49.0}, "HSE06": {"100 T nm": 1.3, "1000 T nm": 48.0}, "r²SCAN with spin–orbit coupling": {"100 T nm": 1.3, "1000 T nm": 49.0}}, "longitudinal_mean": {"r²SCAN": {"100 T nm": 0.74, "1000 T nm": 16.0}, "PBEsol": {"100 T nm": 0.82, "1000 T nm": 17.0}, "LAK": {"100 T nm": 0.73, "1000 T nm": 15.0}, "HSE06": {"100 T nm": 0.76, "1000 T nm": 16.0}, "r²SCAN with spin–orbit coupling": {"100 T nm": 0.64, "1000 T nm": 15.0}}}, "Fermi_surface": {"r²SCAN": {"rho_lambda_1e-16_ohm_m2": 10.8, "mean_speed_1e5_m_s": 5.05, "ballistic_conductance_1e15_S_m2": {"(001)": 0.644, "(110)": 0.694, "(111)": 0.726}}, "PBEsol": {"rho_lambda_1e-16_ohm_m2": 10.8, "mean_speed_1e5_m_s": 4.68, "ballistic_conductance_1e15_S_m2": {"(001)": 0.649, "(110)": 0.699, "(111)": 0.729}}, "LAK": {"rho_lambda_1e-16_ohm_m2": 10.9, "mean_speed_1e5_m_s": 5.2, "ballistic_conductance_1e15_S_m2": {"(001)": 0.639, "(110)": 0.689, "(111)": 0.72}}, "HSE06": {"rho_lambda_1e-16_ohm_m2": 10.9, "mean_speed_1e5_m_s": 5.99, "ballistic_conductance_1e15_S_m2": {"(001)": 0.637, "(110)": 0.689, "(111)": 0.721}}, "r²SCAN with spin–orbit coupling": {"rho_lambda_1e-16_ohm_m2": 11.1, "mean_speed_1e5_m_s": 4.83, "ballistic_conductance_1e15_S_m2": {"(001)": 0.62, "(110)": 0.675, "(111)": 0.71}}}, "at_0_K": {"Hall_coefficient_1e-10_m3_C": {"r²SCAN": {"equal_mean_free_paths": 0.015, "equal_relaxation_times": 0.002}}, "largest_change_of_a_component_with_finer_meshes_and_sheets_in_r²SCAN": {"equal_mean_free_paths": {"1e-10_m3_C": 0.001, "percent_of_the_largest_component": 5.0}, "equal_relaxation_times": {"1e-10_m3_C": 0.003, "percent_of_the_largest_component": 120.0}}}, "copper_calculated_likewise": {"Hall_coefficient_at_295_K_1e-10_m3_C": {"with_the_phonons'_scattering": {"r²SCAN": -0.399, "PBEsol": -0.389, "RPBE": -0.477}, "equal_mean_free_paths": {"r²SCAN": -0.357, "PBEsol": -0.358, "LAK": -0.35, "HSE06": -0.375}, "equal_relaxation_times": {"r²SCAN": -0.452, "PBEsol": -0.453, "LAK": -0.444, "HSE06": -0.472}}, "transverse_magnetoresistance_at_100_T_nm_percent": {"r²SCAN": 0.027, "PBEsol": 0.027, "LAK": 0.027, "HSE06": 0.028}}, "structure_in_r²SCAN": {"conventional_cell": {"lengths_A": [5.147, 5.147, 5.147], "angles_deg": [90.0, 90.0, 90.0]}, "primitive_vectors_A": [[5.147, 0.0, 0.0], [0.0, 5.147, 0.0], [0.0, 0.0, 5.147]], "fractional_sites": [["Nb", 0.25, 0.0, 0.5], ["Nb", 0.75, 0.0, 0.5], ["Nb", 0.5, 0.25, 0.0], ["Nb", 0.5, 0.75, 0.0], ["Nb", 0.0, 0.5, 0.25], ["Nb", 0.0, 0.5, 0.75], ["Os", 0.0, 0.0, 0.0], ["Os", 0.5, 0.5, 0.5]]}, "notes_on_the_results": {"doubts": ["In HSE06 the program warned of a possible lower state, with a gap or unpaired spins, though true metals can get that warning too. None was searched for.", "In r²SCAN its bands' parts of the mean Hall coefficient for equal paths nearly cancel, so unequal scattering could change even its sign.", "In r²SCAN with spin–orbit coupling the Hall tensor's terms change sharply with energy, which our row of energies may not resolve, so at 295 K it may be 10% off or more."]}, "run_times": ["r²SCAN relaxation of the crystal, with a search for lower electronic states, in our DFT code (8 atoms): 29 s on 32 vCPUs (AMD EPYC).", "r²SCAN Fermi sheets at 295 K, with their orbits in a magnetic field, in our DFT code (8 atoms): 249 s on 16 vCPUs (Intel Xeon).", "r²SCAN Fermi sheets at 0 K, with their orbits in a magnetic field, in our DFT code, 2 runs (8 atoms): 13 to 72 s each on 16 vCPUs (AMD EPYC, Intel Xeon).", "PBEsol Fermi sheets at 295 K, with their orbits in a magnetic field, in our DFT code (8 atoms): 210 s on 16 vCPUs (Intel Xeon).", "LAK Fermi sheets at 295 K, with their orbits in a magnetic field, in our DFT code (8 atoms): 198 s on 16 vCPUs (Intel Xeon).", "HSE06 Fermi sheets at 295 K, with their orbits in a magnetic field, in our DFT code (8 atoms): 292 s on 16 vCPUs (AMD EPYC 9755).", "r²SCAN with spin–orbit coupling Fermi sheets at 295 K, with their orbits in a magnetic field, in our DFT code, in which at least one calculation stopped for want of memory: 35 s on 16 vCPUs (AMD EPYC).", "r²SCAN with spin–orbit coupling Fermi sheets at 295 K, with their orbits in a magnetic field, in our DFT code (8 atoms): 35 s on 16 vCPUs (Intel Xeon).", "r²SCAN with spin–orbit coupling Fermi sheets at 295 K, for the sum over their triangles, in our DFT code (8 atoms): 194 s on 16 vCPUs (AMD EPYC)."]}